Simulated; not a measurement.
{"formula": "Mg2PdIn5", "space_group": "Cmcm", "property": "plasma frequency and Fermi velocity", "method": {"name": "r²SCAN", "program": "The DFT code and BoltzTraP2 26.3.1", "known_error": "In our tests on 28 metals, its plasma frequencies missed the measured ones by 13% in the median and were mostly too high, most of all in the magnets Fe and FeSn, at 1.7 and 2.6 times the measured."}, "notes": ["BoltzTraP2 interpolated the bands from 2025 irreducible k-points. The sums over the Fermi surface are at 300 K, without spin–orbit coupling. The plasma frequency is Drude's, unscreened. All electrons are taken to have one mean free path λ, which isn't calculated. Correlations that make electrons heavier are left out."], "structure": {"cell": {"a": 4.245, "b": 9.659, "c": 17.461}, "sites": [["Mg", "8f", 0, 0.2499, 0.1616], ["Pd", "4c", 0, 0.6642, 0.25], ["In", "4c", 0, 0.9571, 0.25], ["In", "8f", 0, 0.1503, 0.5343], ["In", "8f", 0, 0.457, 0.6048]], "relaxed_in": "r²SCAN", "starting_structure": "a calculated one from the Alexandria database"}, "values": {"plasma_frequency_eV": 5.8, "rms_fermi_velocity_1e5_m_per_s": 9.26, "resistivity_times_mean_free_path_1e-16_ohm_m2": 14.5, "lowest_plasma_frequency_eV": 4.18, "highest_plasma_frequency_eV": 7.36, "resistivity_times_mean_free_path_along_best_axis_1e-16_ohm_m2": 9.45, "resistivity_times_mean_free_path_along_worst_axis_1e-16_ohm_m2": 25.5}, "ground_state": {"method": "r²SCAN", "program": "dft", "energy_above_hull_meV_per_atom": 32, "magnetic_order": "none"}, "notes_on_the_results": {"notes": ["The plasma frequency is 7.36 eV along a, 5.42 along c and 4.18 along b, with a root mean square of 5.80. On their own k-mesh, these sums have 0.34 states per eV and atom at the Fermi level.", "The resistivity times λ is 9.45 × 10⁻¹⁶ Ω m² along a, 16.1 along c and 25.5 along b, with a harmonic mean of 14.5."]}, "run_times": {"this_property": ["r²SCAN single point with band energies, 10 runs (16 atoms, 160 k-points): from 8 s (bands at 54 k-points) to 94 s (bands at 320 k-points) on 16 vCPUs, summing to 9.5 min.", "BoltzTraP2, band interpolation and Boltzmann transport, 5 runs (16 atoms, 10 bands): from 6 s (54 irreducible k-points) to 31 s (2,025 irreducible k-points) on 4 vCPUs (AMD EPYC), summing to 68 s.", "Together these used 2.6 vCPU-hours."]}}